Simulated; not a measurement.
{"formula": "FePt4CuGa2", "space_group": "P4/mmm", "property": "relaxed structure and formation energy", "method": {"name": "r²SCAN", "program": "our DFT code", "known_error": "On magnetic metals in our tests, it missed measured formation enthalpies by 0.08 eV per atom and volumes by 2% on average. Its competing phases and elements may have used any of our builds. Put on one zero, their energies agreed within 0.13 meV per atom in nine of ten, but about one magnetic run in fifty ended in another state."}, "notes": ["A learned potential took the relaxation's first steps, and DFT finished it. No distortion of lower symmetry was looked for, except any that an order of spins or orbitals brings, so the crystal may be unstable against one.", "The values with spin–orbit coupling rest on a further run, with no atom moved and the spins started along c. All the others leave it out. In our tests on six compounds, our DFT code and VASP differed by 0.01 eV per atom on average in the coupling's effect on the formation energy.", "The hull is built from a list of measured and predicted phases of these elements, in the same method. Most of those were relaxed by a learned potential and then loosely by DFT, which in a few left the potential's cell as it was.", "In our tests the cohesive energies of 22 transition metals missed by 0.4 eV per atom on average, and a compound carries its elements' errors in proportion.", "The states at the Fermi level are averaged over about 0.1 eV.", "A label such as Ga1 counts that element's sites, in the structure's order.", "Our list of phases has no other structure of this formula, so none was compared.", "r²SCAN puts the magnetic metals Cr, Fe and Co too low in energy beside many of their compounds, so one that has been made can seem unstable, most of all where that element is among its competing phases. In our tests, the formation energies of CoSb, Co₂P, Zr₂Co, HfCo₂, FeGe, FeSi and Cr₃Si lay about 0.1 to 0.2 eV per atom above measured ones, but those of Pt's alloys with Cr or Fe (CrPt₃, FePt, FePt₃ and Fe₃Pt) lay about as far below.", "r²SCAN can give a metal moments that are too large, or that the real one lacks, and can choose the wrong order."], "caution": "Some of these results are doubtful; see the notes after them.", "values": {"formation_energy_eV_per_atom": -0.474, "energy_above_hull_meV_per_atom": 49, "cohesive_energy_eV_per_atom": 5.09, "band_gap_eV": 0.0, "states_at_fermi_level_per_eV_per_atom": 0.36, "unenhanced_sommerfeld_coefficient_mJ_per_K2_per_mol_of_atoms": 0.84, "density_g_per_cm3": 15.19, "volume_Å3_per_atom": 14.2, "magnetic_order": "ferromagnetic", "kind_of_order_is_decided_in_this_method": true, "net_moment_μB_per_formula_unit": 3.52, "formation_energy_with_spin_orbit_eV_per_atom": -0.445, "band_gap_with_spin_orbit_eV": 0.0, "states_at_fermi_level_with_spin_orbit_per_eV_per_atom": 0.37, "dimensions_of_bonding": 3, "is_polar": false, "nearest_neighbours_Å": {"Fe–Pt": 2.65, "Pt–Ga": 2.65, "Pt–Cu": 2.66}, "neighbours": {"Fe": "8 Pt at 2.65 Å and 2 Ga at 2.79 Å", "Pt": "2 Fe at 2.65 Å, 4 Ga (2 at 2.65 and 2 at 2.66 Å), 2 Cu at 2.66 Å and 2 Pt at 2.78 and 2.81 Å", "Cu": "8 Pt at 2.66 Å and 2 Ga at 2.79 Å", "Ga1": "8 Pt at 2.66 Å and 2 Fe at 2.79 Å", "Ga2": "8 Pt at 2.65 Å and 2 Cu at 2.79 Å"}, "lowest_mixture_of_other_formulas": [{"formula": "Pt2CuGa", "space_group": "I4/mmm", "share_of_atoms": 0.5, "formation_energy_eV_per_atom": -0.521, "structure_is_from": "OQMD"}, {"formula": "FePt", "space_group": "P4/mmm", "share_of_atoms": 0.25, "formation_energy_eV_per_atom": -0.341, "structure_is_from": "the Materials Project"}, {"formula": "PtGa", "space_group": "P6_3/mmc", "share_of_atoms": 0.25, "formation_energy_eV_per_atom": -0.708, "structure_is_from": "Alexandria"}], "energy_above_that_mixture_meV_per_atom": 49}, "structure": {"cell": {"a": 4.509, "c": 5.587}, "sites": [["Fe", "1a", 0, 0, 0], ["Pt", "4i", 0, 0.5, 0.2487], ["Cu", "1d", 0.5, 0.5, 0.5], ["Ga", "1b", 0, 0, 0.5], ["Ga", "1c", 0.5, 0.5, 0]], "relaxed_in": "r²SCAN", "before_relaxation": {"source": "a calculated one from the Open Quantum Materials Database", "space_group": "P4/mmm", "cell": {"a": 4.543, "c": 5.632}, "sites": [["Fe", "1a", 0, 0, 0], ["Pt", "4i", 0, 0.5, 0.2478], ["Cu", "1d", 0.5, 0.5, 0.5], ["Ga", "1b", 0, 0, 0.5], ["Ga", "1c", 0.5, 0.5, 0]]}}, "notes_on_the_results": {"notes": ["In a separate calculation of its elastic constants at 0 K, a strain lowered the structure's energy, so it came out mechanically unstable. These values are for it undistorted.", "The formation energy is relative to ferromagnetic bcc Fe, fcc Pt, fcc Cu and α-Ga."]}, "run_times": {"relaxation_and_ground_state": ["The learned potential PET-OMat, first guess at the structure, which DFT may not use (8 atoms): 10 s on 4 vCPUs (AMD EPYC).", "Our DFT code, r²SCAN single point, 10 runs: from 11 s (8 atoms, 72 k-points, spin-polarised) to 33 s (16 atoms, 180 k-points, spin-polarised, light settings) on 4 vCPUs (AMD EPYC), summing to 3.5 min.", "Our DFT code, r²SCAN single point, 4 runs (spin-polarised): from 13 s (16 atoms, 180 k-points, light settings) to 21 s (16 atoms, 384 k-points) on 16 vCPUs (AMD EPYC), summing to 70 s.", "Our DFT code, r²SCAN relaxation, 3 runs (spin-polarised): from 11 s (8 atoms, 320 k-points, 5 steps) to 20 s (16 atoms, 192 k-points, 4 steps) on 16 vCPUs (AMD EPYC), summing to 46 s.", "Our DFT code, r²SCAN single point with band energies (8 atoms, 768 k-points, bands at 193 k-points, spin-polarised): 21 s on 16 vCPUs (AMD EPYC).", "Our DFT code, r²SCAN single point with density of states (8 atoms, 216 k-points, 1,728-point k-mesh for the density of states, spin-polarised): 15 s on 16 vCPUs (AMD EPYC).", "Our DFT code, r²SCAN+SOC single point with density of states (8 atoms, 216 k-points, 1,728-point k-mesh for the density of states): 33 s on 16 vCPUs (AMD EPYC).", "Together these used 64 vCPU-minutes."]}}